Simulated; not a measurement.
{"formula": "BaAl4O7", "space_group": "Pmn2_1", "property": "point defect", "of": {"defect": "F on O's site", "site": ["O", "4b", 0.1324, 0.735, 0.8288]}, "method": {"name": "r²SCAN supercell at one k-point, searched from several starting structures in PBEsol, corrected for its size, and set against HSE06's band edges", "program": "VASP 6.6.1, with our DFT code for the band edges and the permittivity, and pydefect 0.10.1 for the correction"}, "notes": ["The remaining notes are on the crystal's structure and ground state.", "The gap in r²SCAN is typically 20 to 30% too narrow, by our tests."], "caution": "Some of these results are doubtful; see the notes after them.", "structure": {"cell": {"a": 12.823, "b": 5.151, "c": 4.902}, "sites": [["Ba", "2a", 0, 0.1774, 0], ["Al", "4b", 0.1188, 0.6794, 0.4802], ["Al", "4b", 0.2495, 0.1781, 0.4708], ["O", "2a", 0, 0.7966, 0.3668], ["O", "4b", 0.1324, 0.735, 0.8288], ["O", "4b", 0.1365, 0.3515, 0.4076], ["O", "4b", 0.2232, 0.8641, 0.3259]], "relaxed_in": "r²SCAN", "starting_structure": "a calculated one from the Alexandria database"}, "values": {"host_band_gap_eV": 6.06, "stable_charges": null, "transition_levels": [{"charges": "+1/0", "above_valence_band_eV": null, "below_conduction_band_eV": null}, {"charges": "0/-1", "above_valence_band_eV": null, "below_conduction_band_eV": null}], "formation_energy_with_fermi_level_at_valence_band_top_eV": {"+1": -3.63, "0": null, "-1": 7.0}, "formation_energy_with_fermi_level_in_mid_gap_eV": -0.61, "growth_for_these_energies": {"favours_the_defect": "most", "chemical_potentials_from_elements_at_0_K_eV": {"F": -5.68, "O": -5.5}, "in_equilibrium_with": ["the phases into which the crystal would decompose, in its place", "solid Ba₂Al₆O₁₁ (structure by analogy)", "solid Ba₇Al₆₄O₁₀₃ from the Materials Project", "solid BaAl₄ from the Materials Project", "solid BaF₂ from the Materials Project"]}, "unpaired_electrons": {"+1": 0, "0": 1, "-1": 0}}, "ground_state": {"method": "r²SCAN", "program": "our DFT code", "energy_above_hull_meV_per_atom": 38, "magnetic_order": "none"}, "notes_on_the_results": {"notes": ["Charges from +1 to −1 were calculated, in a supercell of 96 atoms whose images lie 10.3 Å apart. There, at one mean-value k-point, away from Γ, VASP relaxed 14 defect structures with PBEsol, and then, with r²SCAN, the best at each charge that the defect held. A relaxation stops, often at its first step in the second functional, once it is predicted to gain under 4 meV more in the first or 8 meV in the second, and that gain is counted. One that runs out of steps may have up to 50 meV left. The size correction (after Kumagai and Oba) uses a static permittivity of 9.0 to 12.8 by axis. Of three sites it is on the one that is lowest at a charge of +1, by 0.30 and 1.18 eV in PBEsol. Its other charges were started only there, and on another site its levels may differ. Of the four sites that O has, only three were calculated.", "Aligned by the mean electrostatic potential, HSE06's valence-band top lies 0.82 eV below r²SCAN's, and its conduction-band bottom 0.17 eV above r²SCAN's, whose gap is 5.07 eV with the supercell's settings. Unless it is said below, a deep level stays put while those edges move, so its depth changes by that edge's shift.", "The charges' crossing (+1/−1) lies 5.32 eV above the valence-band top.", "At a charge of +1, it has 2 Al at 1.79 to 1.85 Å, where O had 2 Al at 1.73 Å. At a charge of −1, it has 2 Al at 1.88 to 2.07 Å and 1 Ba at 2.47 Å, where O had 2 Al at 1.73 Å (of which 1 Al is now 3.59 Å away), and lies 2.1 Å off the site. At a charge of 0 the defect has the localised electron. 30% of its orbital is on one Al, with 27% in all on two O and 12% on one F nearby. The Al's 3 bonds to O, of 1.70 to 1.76 Å, lengthen by 0.07 Å, and its bond to F, of 1.79 Å, lengthens by 0.30 Å. The Al moves 0.35 Å relative to those neighbours.", "These energies put the crystal 38 meV per atom above its competing phases of other formulas, so it is taken as level with them, which narrows the chemical potentials' range or fixes them.", "The following capture's numbers are only for information, and aren't settled, since the energy of one of its two charges isn't. At a charge of 0 the defect can capture a hole from the valence-band top, which frees 5.15 eV. The atoms then move, by 4.9 amu^½ Å in mass-weighted distance, and give 2.54 eV to phonons, so the emission peaks at 2.61 eV. Of that relaxation, 0.47 eV is the correction for the cell's size, mostly for the ions' polarisation beyond it. The motion and its forces are only those within the cell. By the forces that set off that motion, the phonons' mean energy is 52 meV, and so the Huang–Rhys factor is 49. That makes the band 0.86 eV wide at half its height in the cold, and 0.98 eV at 300 K. The two states' parabolas cross 0.67 eV up, which is the classical barrier to capture without light. Any error in HSE06's gap passes into these energies.", "At a charge of 0 the electron is loosely trapped. In our tests such ones came out up to 1.1 eV deeper than in HSE06, so that charge's energy and levels aren't settled.", "These numbers aren't settled, and are only for information. The charges that came out stable are +1, 0 and −1. With the Fermi level at the valence-band top, the formation energy came out at 1.51 eV at a charge of 0. A localised carrier's energy is from an orbital of the distorted cell without it, and moves with its band edge from r²SCAN to HSE06. Counted from the valence-band top, the runs put the level (+1/0) at 5.15 eV and the level (0/−1) at 5.49 eV.", "F₂ and O₂ are taken as no richer than at 1000 K and 1 bar, and all else is at 0 K. With the Fermi level less than 3.63 eV above the valence-band top its energy is below zero, so it would form until it had pushed the Fermi level back.", "At a charge of −1 it has moved so far that it is really an interstitial beside a vacancy. Only the nearest neighbours are listed, so longer bonds may be left out. HSE06 often makes so wide a gap too narrow, by a few tenths of an eV or, in the widest, by over 2 eV, so levels may lie further from one edge or both than is given, and one just inside the true gap may be missed. The edges' error also passes into the formation energies of charged states, and of those with a shallow or localised carrier.", "The remaining notes are on the crystal's structure and ground state.", "Another structure of this formula, one built by analogy with a form of SrAl₄O₇, in space group C2/c, lies 21 meV per atom below the crystal."], "on_the_method": {"known_error": "Twenty donors' levels were 0.15 eV from measured ones on average, but the seven deeper than 0.1 eV were 0.4 off and the worst 1.4; formation energies were 0.5 eV off for Schottky and Frenkel pairs, nearly all in halides, and a like calculation of neutral oxygen vacancies was 0.8 eV off."}}, "run_times": {"this_property": ["Our DFT code, r²SCAN single point (24 atoms, 32 k-points): 23 s on 4 vCPUs (AMD EPYC).", "Our DFT code, HSE06 single point (24 atoms, 18 k-points): 61 s on 16 vCPUs (AMD EPYC).", "Our DFT code, r²SCAN single point with band energies (24 atoms, 64 k-points, bands at 4 k-points): 34 s on 4 vCPUs (AMD EPYC).", "Our DFT code, r²SCAN DFPT Γ-point phonons, permittivity and Born charges with their ground state (24 atoms, 32 k-points, further k-points of its own for the field's response): 64 s on 16 vCPUs (AMD EPYC).", "pydefect, finite-size charge corrections, 17 runs: 2 to 3 s each on 4 vCPUs, summing to 44 s.", "Its runs, timed or not, include those on the perfect crystal, and any on an element, but not those behind its hull of competing phases."]}}